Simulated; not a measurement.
{"film": "amorphous Ga–Zn oxide (Ga:Zn = 2:1)", "defect": "one H in an oxygen vacancy", "method": "Plane-wave PAW DFT in VASP 6.6.1, with the potentials In_d, Ga_d_GW, Zn, O and H, at 450 eV, in a periodic amorphous cell of about 72 metal atoms, made self-consistent at the one k-point (¼, ¼, ¼). Each run begins with a rough one in PBEsol, which in a charged cell gives a BRMIX warning, as it starts from neutral atoms. Every run is a single point at a structure that r²SCAN relaxed in our DFT code, in a cell that a learned potential had quenched. A defect's structure is a minimum from a search about one site. It needn't be the lowest there, nor its charge the stable one. The cell has one defect for about 100 O, and a uniform background cancels any charge. Its O are matched to the perfect film's by the least movement, which also names any vacant site, and a distance from the defect is from the nearest of that site and its H. r²SCAN and LAK are meta-GGAs, and HSE06 is a screened hybrid. A shift is a core electron's binding energy, as XPS sees it, less its element's mean in the perfect cell. An initial-state shift has no hole, and is that of the depth of r²SCAN's 1s level, for the metals too. A shift with the hole comes from the cost in total energy of taking an electron from one atom's O 1s, In 3d, Ga 2p or Zn 2p shell and out of the cell, while the valence electrons relax, without spin, and the atoms and the other core electrons are held. That cost less the 1s level's depth is set against its mean over eight O, or two atoms of that metal, drawn at random from the perfect cell, and the difference is added to the initial-state shift. A defect's cell is aligned with the perfect one on the levels of the half of the atoms that lie furthest from the defect. The atoms described are any hydroxyl's O, the nearest metal to any H on metal and, where electrons are trapped, the nearby metal or pair of metals whose spheres gain most s electrons in r²SCAN. Beside an H, those must also match the metals that hold the electrons in our DFT code. If that leaves no O or no metal, the most changed one is added, which is that within 4 Å whose 1s level the defect moves most, up or down. In, Ga and Zn count as bonded to O within 2.65, 2.35 and 2.5 Å, and to H within 2.45, 2.2 and 2.25, and H to O within 1.3.", "film's_making": "The film is modelled by 8 cubic, periodic and stoichiometric cells of 168 atoms, with no surface and no hydrogen of their own. A learned potential cooled each from a melt, at 10 K/ps from 1,900 to 700 K, at no pressure. r²SCAN relaxed the cells to zero pressure, though a cube keeps a shear stress of about 1 GPa, and aged them: it put a vacancy (neutral, and +2) or a proton at each O, or a hydride beside each metal atom, relaxed, undid that and relaxed again, and kept any form that was over 0.04 eV lower with no O–O or metal–metal bond. A wider search can still find lower ones. A sputtered or ALD film isn't made so, and its structure may differ.", "known_errors": "An initial-state shift can have the wrong sign beside a defect: in our first 450 or so defects, r²SCAN's hole added 0.4 to 1.0 eV at a hydroxyl, and took 0.3 to 1.0 eV from a metal with trapped electrons, 0.2 ± 0.1 from a hydride's metal and 0.1 ± 0.2 from an O beside a vacancy. Beside a charged defect that was alone, with no free carriers, the shifts would be roughly 0.2 eV higher for each positive charge and lower for each negative one, which can be 100% of them, and that isn't added. The few drawn atoms leave the zero of the shifts with a hole unsure by about 0.04 eV, or 8% of a shift of 0.5 eV. In five defects' cells, a cutoff of 600 eV or four k-points moved r²SCAN's shifts by at most 0.01 eV, or 2% of their mean size. Between gases, such shifts were within about 5% of those of PySCF with all electrons, though each metal had only two or three gases. No larger cell was tried, and no second code has repeated a film.", "lab_check": "Against hydroxyls' measured O 1s shifts in eight crystalline hydroxides and oxyhydroxides, r²SCAN's were 14% (0.16 eV) off on average, mostly too small, which passes our bar of 25%. LAK's and HSE06's were 12% off. In amorphous InGaZnO₄, ZnGa₂O₄ and ZnAl₂O₄, seven separations of O 1s from a metal's line, less the same in that metal's own oxide, were 92% (0.23 eV) off in r²SCAN, which misses that bar, though the sources themselves scatter by 0.1 to 0.3 eV. The shifts of metal–metal bonds in GaSe and InSe had the right sign and were 33% too small, but are too few for a test. No shift at a vacancy or a hydride was checked.", "series": "XPS shifts: single H atoms in oxygen vacancies in amorphous Ga–Zn oxide (Ga:Zn = 2:1)", "cell": {"name": "cell 1, site 114", "atoms_with_no_defect": "Ga48 Zn24 O96", "side_Å": 12.83, "film's_density_g/cm³": 5.08}, "charge": "+1", "hydrogen_is": "H on metal", "metals_about_the_vacant_site_in_the_perfect_film": "Ga3", "atoms_within_4_Å_of_the_defect_or_described_below,_by_their_numbers_in_this_cell,_xyz_in_Å": "the vacant site: -0.23 -0.17 -0.05; H 167: 0.00 0.00 0.00; Ga 32: 0.93 -0.70 1.16; Ga 45: -0.39 1.55 -0.97; Ga 20: -1.78 -1.82 0.42; O 86: -0.26 -2.14 1.43; O 159: 1.11 0.88 -2.06; O 84: -2.02 1.76 0.11; O 108: 1.09 0.39 2.57; O 147: -1.67 -2.28 -1.33; O 139: -2.62 -0.55 1.52; O 109: -1.37 1.23 -2.55; O 149: 0.33 3.09 -0.27; O 133: 2.67 -1.27 1.00; O 136: 1.63 -2.48 -1.44; Ga 30: -2.47 1.33 1.87; O 91: 3.01 1.37 -0.12; Zn 58: 0.00 -2.55 -2.42; Ga 27: 2.95 1.07 -1.94; Ga 33: 0.06 0.73 -3.63; O 112: -1.15 2.00 2.95; Zn 60: 2.18 3.02 0.41; O 161: -0.03 -1.14 -3.83; Ga 34: 3.78 0.25 1.09; Zn 63: -0.26 0.50 3.91", "atoms": [{"line": "O 1s of atom 86", "is": "the most changed O within 4 Å", "neighbours_(and_how_many_O_each_metal_has)": "Ga at 1.85 Å (4 O), Ga at 1.90 Å (3 O), Ga at 1.90 Å (4 O)", "from_the_defect_Å": 2.47, "in_the_perfect_film": "Ga at 1.85 Å (4 O), Ga at 1.90 Å (4 O), Ga at 1.91 Å (4 O)", "moved_from_there_Å": 0.1, "initial-state_shift_in_r²SCAN_eV": 1.12, "of_which_the_change_from_the_perfect_film_eV": 0.48, "shift_with_the_hole_eV": {"r²SCAN": 1.15, "LAK": 1.19, "HSE06": 1.22}}, {"line": "Ga 2p of atom 32", "is": "the nearest metal to an H on metal", "neighbours": "O at 1.79, 1.84 and 1.90 Å; H at 1.64 Å; nearest metal Ga at 3.00 Å", "from_the_defect_Å": 1.64, "in_the_perfect_film": "O at 1.79, 1.84, 1.84 and 1.91 Å; nearest metal Ga at 2.77 Å", "moved_from_there_Å": 0.09, "initial-state_shift_in_r²SCAN_eV": 0.67, "of_which_the_change_from_the_perfect_film_eV": 0.46, "shift_with_the_hole_eV": {"r²SCAN": 0.46, "LAK": 0.48, "HSE06": 0.51}}], "other_atoms_within_4_Å": {"columns": "the atom (and its neighbours), its distance from the defect in Å, its initial-state shift in r²SCAN, and the change in that from the perfect film, in eV", "rows": ["Ga 45 (4 O and 1 H, was 5 O) 1.87 0.63 0.67", "Ga 20 (4 O) 2.32 1.32 0.57", "O 159 (Ga3) 2.50 -0.14 0.39", "O 84 (Ga3) 2.64 0.35 0.38", "O 108 (Ga2Zn) 2.82 -0.44 0.08", "O 147 (Ga2Zn) 2.86 1.01 0.31", "O 139 (Ga3) 2.88 1.14 0.21", "O 109 (Ga3) 3.08 0.06 0.16", "O 149 (Ga2Zn) 3.12 0.16 0.16", "O 133 (Ga3) 3.12 0.57 0.01", "O 136 (GaZn2) 3.27 -0.52 0.08", "Ga 30 (4 O) 3.31 0.31 0.15", "O 91 (Ga2Zn) 3.31 0.13 0.02", "Zn 58 (4 O) 3.36 0.13 0.05", "Ga 27 (4 O) 3.69 -0.16 0.11", "Ga 33 (5 O, was 4 O) 3.70 -0.05 0.12", "O 112 (Ga2Zn) 3.74 -0.41 0.01", "Zn 60 (4 O) 3.75 -0.01 0.01", "O 161 (Ga2Zn) 3.90 0.18 0.06", "Ga 34 (4 O) 3.94 -0.09 -0.02", "Zn 63 (4 O) 3.95 0.13 0.00"]}, "initial-state_shifts_in_r²SCAN_of_the_cell's_95_O": {"mean_change_from_the_perfect_film_of_the_13_within_4_Å_eV": 0.18, "greatest_eV": {"here": 1.49, "at_the_same_sites_in_the_perfect_film": 0.99}, "number_over_+0.8_eV": {"here": 8, "at_the_same_sites_in_the_perfect_film": 5}}, "rough_addition_to_the_shifts_beside_the_defect_if_it_were_alone,_with_no_background_or_free_carriers,_as_a_point_charge_in_the_film's_calculated_static_permittivity_eV": 0.25, "mean_seconds_for_one_hole_on_16_vCPUs,_with_the_last_two_starting_from_r²SCAN's_orbitals": {"the start in PBEsol": 210, "r²SCAN": 222, "LAK": 256, "HSE06": 2199}, "run_times": ["r²SCAN ground state, with core levels and field gradients, in VASP, 2 runs (168 atoms): 360 to 550 s each on 16 vCPUs (Intel Xeon).", "single points with a core hole in r²SCAN, then LAK, then HSE06, in VASP, 2 runs (168 atoms): 2,540 to 3,238 s each on 16 vCPUs (AMD EPYC, Intel Xeon).", "LAK ground state, with core levels and field gradients, in VASP (168 atoms): 705 s on 16 vCPUs (AMD EPYC).", "HSE06 ground state, with core levels and field gradients, in VASP (168 atoms): 4,092 s on 16 vCPUs (AMD EPYC)."]}